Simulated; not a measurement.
{"formula": "Zr2AsPS2", "space_group": "Imm2", "property": "optical response and colour of a metal", "method": {"name": "r²SCAN", "program": "dft", "known_error": "In our tests on 21 metals, its reflectance near 633 nm missed the measured one by 4 percentage points in the median, but by 19 to 28 in copper, TiN and AuAl₂, and in an earlier test by 38 in VN."}, "notes": ["The spectrum is that of independent particles, without local fields or spin–orbit coupling. The free electrons' damping isn't calculated, but taken as 0.1 eV. The transitions between bands are smeared by 0.1 eV, and their lifetimes, which would smooth peaks and dips, are left out.", "A reflectance is a flat surface's at normal incidence, and the colour is that of its mirror reflection in daylight. They and ε are means over polarisations. The film is free-standing and has that mean ε, and the sunlight is AM1.5G. The sphere is far smaller than the wavelength, and a value for a range is a mean over photon energy.", "The lowest plasmon is taken as the first energy at which ε₁ rises through zero with an ε₂ under 2, or under 5 if that zero is sharp. The strongest peak of energy loss can lie far higher. Over 8 eV ε₁ often grazes zero, so the plasmon can be many eV wide, and another zero could have counted. Its energy hasn't been tested against measurement."], "values": {"unscreened_plasma_energy_of_free_electrons_eV": 1.59, "least_unscreened_plasma_energy_over_polarisations_eV": 0.76, "polarisation_of_plasmon_and_onset": "along a", "lowest_plasmon_eV": 20.29, "interband_onset_eV": null, "reflectance_percent": {"450 nm": 43, "550 nm": 44, "633 nm": 40, "650 nm": 39}, "permittivity_at_633_nm": {"ε1": 19, "ε2": 8.3}, "interband_ε2": {"0.5 eV": 17, "0.75 eV": 9.5, "1 eV": 7.4, "1.25 eV": 6.1, "1.5 eV": 5.7, "2 eV": 9.4, "3 eV": 14, "5 eV": 11}, "colour_CIELAB": {"L*": 72, "a*": -4, "b*": 0, "C*": 4}, "sunlight_absorbed_by_an_opaque_piece_percent": 58, "daylight_through_a_10_nm_film_percent": 25, "width_of_hyperbolic_range_eV": 0.28, "absorption_of_a_small_sphere_in_water_um2_per_um3": {"400 to 700 nm": 7.6, "700 to 1350 nm": 5.1}, "mean_interband_ε2_from_800_to_2500_nm": 8.1}, "structure": {"cell": {"a": 3.608, "b": 12.44, "c": 5.01}, "sites": [["Zr", "4d", 0, 0.3637, 0], ["As", "2a", 0, 0, 0.2185], ["P", "2a", 0, 0, 0.7526], ["S", "4d", 0, 0.2874, 0.5009]], "relaxed_in": "r²SCAN", "starting_structure": "a calculated one from the Open Quantum Materials Database"}, "ground_state": {"method": "r²SCAN", "program": "dft", "energy_above_hull_meV_per_atom": 1, "magnetic_order": "none"}, "notes_on_the_results": {"notes": ["The free electrons' plasma energy is 1.59 eV (2.5 along a, 0.8 along b and 0.9 along c). The plasmon is given for light polarised along a, where the crystal conducts best. That polarisation's ε₁ first rises through zero at 1.31 eV, but with an ε₂ of 5.9 that is too damped to count as a plasmon. The lowest zero that is sharp, or has little loss, is the plasmon at 20.29 eV.", "Up to 8 eV, the mean ε₂ of the transitions between bands has a local peak of 18 at 2.4 eV. For light polarised along a, the ε₂ of the transitions between bands is already over 1 at 0.3 eV, the lowest energy that is looked at, so no onset is given. A clear window, in which it stays under 1 just above the plasmon, is looked for only where the plasmon lies under 5 eV.", "At 633 nm, by axis, ε is 11 + 4.4i along a, 15 + 7.4i along b and 31 + 13i along c. Depending on the polarisation, it reflects 32% along a, 38% along b and 51% along c, a contrast of 19 points.", "Between 0.5 and 5 eV, a small sphere of it in water absorbs with its most prominent peak at 1.28 eV, where its cross-section for each volume is 7.2 μm² per μm³ and ε is −0.60 + 6.4i for the polarisation that absorbs most. By 5 eV that cross-section has risen further, to 43. The sphere's plasmon needs ε₁ near −3.5 and a small ε₂.", "From 0.43 eV to 0.71 eV the crystal is hyperbolic: ε₁ is negative for one polarisation and positive for another, and in both larger in size than ε₂. The loss matters least at 0.56 eV, where ε is −40 + 27i along a, 16 + 12i along b and 17 + 4.3i along c. Its lower end is set by the negative ε₁, and just beyond it ε is −71 + 72i along a. Its upper end is set by the negative ε₁, and just beyond it ε is −17 + 17i along a."]}, "run_times": {"this_property": ["r²SCAN single point with independent-particle optics (6 atoms, 560 k-points, 44 empty bands, k·p interpolation between the k-points): 19 min on 4 vCPUs (AMD EPYC)."]}}